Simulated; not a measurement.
{"material": "amorphous SiO₂/largely crystalline HfO₂ with an oxide layer of 50% Dy and 50% In, at 3.6×10¹⁴ cations/cm²", "family": "thinner and thicker dipole layers between amorphous silica and largely crystalline hafnia", "design": {"dopant": "Dy", "codopant": "In", "share": 50, "cations": 4}, "added_cations_1e14_per_cm2": {"Dy": 1.81, "In": 1.81}, "method": "Learned potentials made this structure. NEP89 quenched the two films, and PET-MAD relaxed them, and then, with every mass set to 25 u, melted the middle of the stack at 5000 K, held it at 3200 K for 4.5 ps, cooled it to 1400 K in 9 ps and then to 100 K, and relaxed it. r²SCAN in our DFT code at 500 eV (PAW, Γ point, dipole correction) then relaxed it for up to 12 steps, towards 0.12 eV/Å. Atoms tagged 0 stayed where the potentials put them, and those tagged 2 moved as one body. The undoped stacks' and crystalline oxides' values were calculated beforehand in our DFT code, with the same PAW files. A threshold shift is the vacuum step of a blank, which is the same stack with a layer of HfO₂, less this stack's. The learned potential is poor for open 4f shells, so it melted Y in place of Dy, and only the DFT relaxation tells the two apart. There Dy is trivalent, with its 4f electrons held in the core, so their levels are left out of the gap. The blank's layer has as many cations as this one. What HSE06 adds to the blank is taken from a blank with eight. No cell was tested for whether bonds still join the silica to the hafnia.", "check_against_measurements": "At this dose the method failed its check. With La, Al and Y, mean shifts from the blank were 0.165 V off, where predicting no shift gives 0.166, though the three came out in the measured order. From the stack with no layer, which wasn't the check's zero, they were 0.05 V off. The measured values were interpolated or scaled from other doses, and the other elements and quantities are unchecked at this one. Measured with Dy alone, in other stacks: about −0.25 V from a 1 nm cap, of which an unknown share reached the interface (Van Elshocht et al., Journal of Vacuum Science and Technology B 27, 209, 2009). No measured shift was compared for In.", "limits": "There is no silicon channel, gate metal or fixed charge, and the layer was put at the interface by hand. The potentials have no explicit long-range electrostatics. PET-MAD's energies favour large dipoles more than r²SCAN's do, so it probably exaggerates differences between layers. The slab's free faces can set its gap. The melt's height is fixed by an assumed volume for each oxide, which the added thickness mostly repeats.", "note": "This is one small glass. Its step scatters from glass to glass by 0.6 to 1.2 V, depending on the layer, so only the mean of many is a prediction. A state's shares are as our DFT code divides it among the atoms, and another division would give other shares.", "caution": "Some of these results are doubtful; see the notes after them.", "zero_of_the_shifts": "The blank only adds HfO₂ to HfO₂, which should shift nothing, yet its vacuum step lies 0.21 ± 0.05 V from that of the stack with no layer, for an unknown cause. So the zero of these shifts is unsure by about that much, and those from the blank were mostly more negative than the measured ones. This layer's mean shift is negative from the blank and positive from the stack with no layer, so the calculation doesn't show which way it moves a threshold.", "threshold_shift_of_all_cells_V": {"mean": -0.118, "standard_error": 0.064, "cells": 128, "mean_from_the_stack_with_no_layer": 0.095}, "r2SCAN": {"vacuum_step_hafnia_less_silica_eV": -0.783, "slab_gap_eV": 4.047, "highest_filled_state_shares": {"O": 0.94, "Si": 0.01, "Hf": 0.03, "Dy": 0.0, "In": 0.02}, "lowest_empty_state_shares": {"O": 0.58, "Si": 0.25, "Hf": 0.14, "Dy": 0.01, "In": 0.03}, "threshold_shift_V": -0.592, "largest_force_left_eV_per_angstrom": 0.103, "dopants": {"Dy": {"effective_coordination_number": 5.58, "oxygen_bond_angstrom": 2.298, "share_of_its_oxygens_on_Si": 0.1, "share_of_its_oxygens_on_Hf": 0.8}, "In": {"effective_coordination_number": 5.17, "oxygen_bond_angstrom": 2.149, "share_of_its_oxygens_on_Si": 0.11, "share_of_its_oxygens_on_Hf": 0.78}}, "Si_O_Si_bridges": 45, "oxygens_on_one_Si": 6, "O_O_bonds": 0}, "structure_from_the_learned_potentials": {"cell_angstrom": [10.5, 10.5, 28.0], "elements": "O O O O Si O O Si O O O Si O O Si O O Si O O O O O O O O O O Si O Si O Si O O Si O Si O O O O Si O Si O O Si O O Si Si Si O O Si O O O O O Si Si O Si Si O Si Si Si O O O O O O O O O O Hf Hf Hf Hf Hf O Hf O O Hf Hf O O O O O O O O Hf O O O Hf Hf O Hf O O Hf Hf O Hf O O Hf O O O O O O Hf O O Hf Hf Hf O O Hf Hf Hf O Hf O O O O O O O O O O O Dy O In O Dy O In O", "tags": "0100001010110000100011001011011001110111011010101010100011111110001101102121212122212111221212222211221212211112222121111221121121112222111112211111111111", "positions_angstrom": [[1.927, 1.31, 7.737], [8.437, 6.029, 16.404], [3.949, 4.829, 5.966], [0.362, 1.265, 5.616], [1.901, 1.433, 6.104], [4.692, 8.739, 5.482], [7.094, 3.204, 13.111], [2.369, 4.428, 6.096], [0.561, 1.393, 12.187], [0.579, 6.617, 7.54], [0.488, 6.628, 12.309], [5.103, 6.309, 14.858], [9.398, 4.539, 7.317], [5.057, 4.369, 8.167], [8.849, 8.543, 6.162], [2.846, 0.21, 5.59], [1.273, 9.327, 12.132], [0.757, 1.27, 8.854], [10.086, 7.746, 5.441], [2.122, 8.178, 5.961], [5.932, 9.92, 15.408], [8.539, 2.156, 11.215], [7.41, 8.107, 5.529], [7.438, 3.297, 8.542], [6.042, 3.237, 10.626], [5.612, 6.641, 6.776], [5.262, 7.882, 9.512], [2.888, 7.456, 11.519], [5.364, 5.053, 6.736], [10.353, 3.979, 12.111], [6.958, 2.437, 11.747], [6.166, 9.104, 7.6], [8.04, 3.655, 7.065], [2.415, 10.215, 15.134], [9.925, 5.755, 9.368], [9.445, 7.394, 9.247], [9.86, 1.13, 8.049], [1.591, 0.28, 11.485], [3.166, 0.784, 11.657], [0.382, 2.562, 9.865], [2.357, 2.89, 5.543], [8.045, 7.859, 14.275], [6.481, 7.061, 10.255], [6.804, 4.389, 6.255], [10.126, 2.571, 11.348], [1.598, 4.3, 7.552], [4.705, 9.329, 12.151], [5.981, 8.136, 6.292], [5.909, 1.112, 11.945], [1.528, 5.65, 5.341], [4.702, 0.208, 11.32], [9.491, 1.085, 6.462], [6.25, 4.099, 9.288], [8.904, 10.156, 6.01], [3.611, 9.394, 7.788], [0.962, 7.053, 6.023], [4.102, 5.052, 14.752], [0.261, 8.009, 10.107], [8.03, 7.638, 10.119], [1.235, 0.152, 9.91], [6.7, 5.587, 9.671], [8.086, 6.341, 14.768], [4.375, 7.734, 12.256], [8.875, 8.168, 7.736], [4.966, 9.235, 8.679], [0.256, 5.11, 8.055], [4.443, 7.41, 13.839], [0.119, 5.257, 13.141], [3.306, 9.262, 6.189], [1.228, 7.8, 11.474], [4.936, 10.475, 9.73], [8.444, 2.309, 6.242], [2.557, 6.591, 22.596], [3.845, 8.45, 17.684], [2.553, 1.342, 22.599], [8.59, 0.767, 14.069], [6.054, 9.031, 22.655], [0.736, 0.567, 17.084], [4.302, 1.381, 20.645], [5.677, 2.496, 15.516], [9.555, 5.22, 21.125], [4.305, 2.635, 22.229], [0.806, 7.883, 22.227], [9.579, 4.261, 16.952], [7.804, 7.884, 22.227], [9.909, 9.542, 15.551], [0.705, 6.614, 18.503], [1.028, 8.348, 17.497], [7.804, 1.384, 20.644], [0.805, 2.633, 22.228], [0.862, 1.747, 18.671], [2.555, 9.032, 22.659], [5.329, 6.876, 16.375], [0.806, 4.105, 20.839], [0.801, 1.383, 20.643], [2.555, 3.783, 22.657], [9.553, 6.588, 22.597], [7.802, 6.634, 20.642], [2.498, 0.216, 19.019], [5.73, 9.351, 17.414], [6.053, 6.59, 22.597], [9.555, 3.779, 22.65], [2.534, 6.021, 19.058], [2.557, 10.47, 21.13], [2.425, 9.749, 17.051], [6.054, 1.342, 22.599], [6.054, 5.22, 21.126], [7.706, 3.407, 16.964], [6.117, 0.175, 18.927], [7.764, 6.889, 18.405], [4.152, 1.685, 18.644], [7.804, 9.357, 20.839], [6.055, 10.47, 21.129], [9.555, 9.028, 22.65], [6.055, 3.782, 22.654], [9.646, 9.498, 17.54], [4.302, 6.632, 20.64], [3.886, 4.815, 17.286], [7.747, 8.624, 17.059], [4.197, 0.476, 17.046], [5.878, 2.654, 18.574], [4.304, 4.105, 20.84], [4.304, 7.882, 22.227], [9.528, 0.323, 19.071], [1.305, 4.941, 14.158], [7.805, 2.635, 22.228], [7.931, 9.674, 15.054], [7.769, 1.739, 18.44], [4.305, 9.355, 20.84], [2.514, 2.785, 18.437], [2.486, 4.359, 15.666], [4.42, 6.538, 18.357], [9.556, 10.47, 21.127], [0.808, 9.356, 20.84], [2.555, 5.22, 21.127], [7.804, 4.106, 20.838], [6.062, 7.892, 18.805], [9.684, 2.815, 18.417], [6.182, 5.416, 18.809], [9.477, 7.915, 18.813], [9.886, 2.915, 15.491], [9.555, 1.338, 22.6], [0.804, 6.631, 20.642], [9.483, 5.422, 18.859], [2.511, 2.455, 15.258], [6.603, 5.71, 14.507], [0.406, 0.98, 14.863], [9.221, 5.493, 13.963], [5.743, 4.05, 16.948], [0.92, 5.188, 16.962], [4.268, 1.009, 14.88], [5.721, 6.956, 11.697], [7.727, 2.464, 14.918], [8.09, 0.612, 16.864]]}, "structure_after_r2SCAN": {"cell_angstrom": [10.5, 10.5, 28.0], "elements": "O O O O Si O O Si O O O Si O O Si O O Si O O O O O O O O O O Si O Si O Si O O Si O Si O O O O Si O Si O O Si O O Si Si Si O O Si O O O O O Si Si O Si Si O Si Si Si O O O O O O O O O O Hf Hf Hf Hf Hf O Hf O O Hf Hf O O O O O O O O Hf O O O Hf Hf O Hf O O Hf Hf O Hf O O Hf O O O O O O Hf O O Hf Hf Hf O O Hf Hf Hf O Hf O O O O O O O O O O O Dy O In O Dy O In O", "tags": "0100001010110000100011001011011001110111011010101010100011111110001101102121212122212111221212222211221212211112222121111221121121112222111112211111111111", "positions_angstrom": [[1.927, 1.31, 7.737], [7.996, 5.906, 16.057], [3.949, 4.829, 5.966], [0.362, 1.265, 5.616], [1.901, 1.433, 6.104], [4.692, 8.739, 5.482], [7.018, 3.173, 12.97], [2.369, 4.428, 6.096], [0.396, 1.346, 12.114], [0.579, 6.617, 7.54], [0.298, 6.62, 12.144], [4.74, 6.034, 14.588], [9.398, 4.539, 7.317], [5.057, 4.369, 8.167], [8.849, 8.543, 6.162], [2.846, 0.21, 5.59], [1.118, 9.291, 12.082], [0.757, 1.27, 8.854], [10.086, 7.746, 5.441], [2.122, 8.178, 5.961], [5.43, 9.78, 15.069], [8.427, 2.048, 11.075], [7.41, 8.107, 5.529], [7.438, 3.297, 8.542], [5.927, 3.093, 10.53], [5.612, 6.641, 6.776], [5.227, 7.849, 9.462], [2.726, 7.444, 11.323], [5.364, 5.053, 6.736], [10.148, 3.966, 11.922], [6.861, 2.333, 11.661], [6.166, 9.104, 7.6], [8.04, 3.655, 7.065], [1.903, 10.077, 14.822], [9.896, 5.76, 9.351], [9.368, 7.384, 9.217], [9.86, 1.13, 8.049], [1.482, 0.247, 11.485], [3.063, 0.727, 11.745], [0.351, 2.555, 9.827], [2.357, 2.89, 5.543], [7.521, 7.709, 13.926], [6.408, 7.006, 10.241], [6.804, 4.389, 6.255], [9.984, 2.528, 11.242], [1.598, 4.3, 7.552], [4.558, 9.239, 12.09], [5.981, 8.136, 6.292], [5.797, 1.034, 11.936], [1.528, 5.65, 5.341], [4.595, 0.148, 11.32], [9.491, 1.085, 6.462], [6.22, 4.048, 9.283], [8.904, 10.156, 6.01], [3.611, 9.394, 7.788], [0.962, 7.053, 6.023], [3.711, 4.804, 14.51], [0.154, 8.075, 10.008], [7.946, 7.597, 10.084], [1.254, 0.151, 9.891], [6.664, 5.514, 9.733], [7.665, 6.197, 14.426], [4.182, 7.65, 12.126], [8.875, 8.168, 7.736], [4.966, 9.235, 8.679], [0.256, 5.11, 8.055], [4.091, 7.221, 13.671], [-0.165, 5.254, 12.936], [3.306, 9.262, 6.189], [1.08, 7.793, 11.367], [4.869, 10.458, 9.736], [8.444, 2.309, 6.242], [2.012, 6.462, 22.25], [3.375, 8.227, 17.168], [2.008, 1.213, 22.253], [8.143, 0.596, 13.736], [5.51, 8.902, 22.309], [0.211, 0.373, 16.758], [3.757, 1.252, 20.299], [5.184, 2.356, 15.218], [9.011, 5.091, 20.779], [3.76, 2.505, 21.883], [0.261, 7.754, 21.881], [9.089, 4.127, 16.658], [7.259, 7.755, 21.88], [9.388, 9.369, 15.222], [0.169, 6.474, 18.171], [0.511, 8.199, 17.177], [7.259, 1.255, 20.298], [0.26, 2.504, 21.882], [0.33, 1.583, 18.318], [2.011, 8.902, 22.312], [5.029, 6.478, 16.137], [0.262, 3.976, 20.493], [0.256, 1.253, 20.297], [2.01, 3.654, 22.31], [9.009, 6.459, 22.251], [7.257, 6.504, 20.296], [1.984, 0.056, 18.671], [5.233, 9.241, 17.072], [5.508, 6.461, 22.251], [9.01, 3.65, 22.304], [2.0, 5.942, 18.726], [2.013, 10.341, 20.784], [1.926, 9.58, 16.718], [5.51, 1.212, 22.253], [5.51, 5.091, 20.78], [7.207, 3.302, 16.698], [5.581, 0.056, 18.587], [7.211, 6.745, 18.056], [3.64, 1.546, 18.294], [7.26, 9.228, 20.493], [5.51, 10.341, 20.783], [9.011, 8.899, 22.304], [5.511, 3.653, 22.308], [9.139, 9.329, 17.204], [3.758, 6.502, 20.294], [3.363, 4.657, 17.056], [7.224, 8.511, 16.712], [3.688, 0.31, 16.716], [5.346, 2.531, 18.234], [3.76, 3.975, 20.493], [3.76, 7.753, 21.881], [8.973, 0.174, 18.717], [0.961, 4.92, 13.994], [7.26, 2.505, 21.881], [7.424, 9.515, 14.696], [7.249, 1.617, 18.128], [3.76, 9.226, 20.494], [1.977, 2.609, 18.032], [2.049, 4.178, 15.471], [3.899, 6.406, 18.06], [9.012, 10.34, 20.781], [0.264, 9.227, 20.494], [2.01, 5.09, 20.78], [7.26, 3.977, 20.492], [5.528, 7.785, 18.469], [9.174, 2.67, 18.12], [5.657, 5.284, 18.538], [8.931, 7.761, 18.466], [9.446, 2.744, 15.251], [9.01, 1.208, 22.254], [0.259, 6.502, 20.296], [8.938, 5.278, 18.53], [2.046, 2.3, 14.982], [6.223, 5.491, 14.139], [-0.094, 0.809, 14.572], [8.891, 5.487, 13.64], [5.247, 3.959, 16.619], [0.424, 5.024, 16.69], [3.769, 0.879, 14.562], [5.556, 6.893, 11.629], [7.269, 2.224, 14.762], [7.551, 0.532, 16.501]]}, "notes_on_the_results": {"known_limit": "Where our DFT code holds a lanthanide's 4f shell in the core, it uses pslibrary's PAW files with an added f projector. That projector was set by agreement with VASP, so a repeat in VASP isn't wholly independent. "}, "run_times": ["melt and quench of 2 cells with the learned potential PET-MAD, 64 runs (154 atoms): 1,740 to 5,097 s each on 4 vCPUs (AMD EPYC, Intel Xeon).", "r²SCAN relaxation in our DFT code, 128 runs (154 atoms): 79 to 1,364 s each on 16 vCPUs (AMD EPYC, Intel Xeon).", "HSE06 single point in our DFT code, 4 runs (154 atoms): 399 to 471 s each on 16 vCPUs (AMD EPYC)."]}